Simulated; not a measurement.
{"formula": "BaTa2Se6", "space_group": "P-31m", "property": "refractive index and optical absorption", "method": {"name": "r²SCAN+rVV10 by independent particles, moved to HSE06's gap, without excitons, local fields, phonons or spin–orbit coupling", "program": "dft", "known_error": "In our tests on 54 crystals with direct gaps over 1.2 eV, it missed the refractive index measured below the gap by 3% on average, while Abbe numbers were about a quarter too high, and absorption near the edge was often only half the measured."}, "notes": ["The onsets share the error of HSE06's gap. In our tests on 150 semiconductors to which it gave 1 to 4 eV, HSE06 missed the measured gap by 0.3 eV on average, and was up to about 1 eV too narrow in ionic ones.", "Coordinates of k are in the reciprocal axes of the conventional cell.", "The remaining notes are on the crystal's structure and ground state.", "The gap in r²SCAN+rVV10 is typically 20 to 30% too narrow, by our tests."], "caution": "Some of these results are doubtful; see the notes after them.", "structure": {"cell": {"a": 6.725, "c": 6.77}, "sites": [["Ba", "1a", 0, 0, 0], ["Ta", "2d", "1/3", "2/3", 0.5], ["Se", "6k", 0.4034, 0, 0.272]], "relaxed_in": "r²SCAN+rVV10", "starting_structure": "a calculated one from the Alexandria database"}, "values": {"refractive_index_at_long_wavelengths": 3.05, "electronic_permittivity": 9.33, "refractive_index_at_589_nm": 3.85, "refractive_index_at_589_nm_by_polarisation": {"across c": 3.98, "along c": 3.65}, "birefringence_at_long_wavelengths": 0.189, "birefringence_at_589_nm": 0.337, "abbe_number": null, "onset_of_direct_absorption_at_1_per_μm_eV": 1.71, "onset_above_band_gap_eV": 0.02, "onset_of_direct_absorption_at_10_per_μm_eV": 1.83, "direct_absorption_at_589_nm_per_μm": 32, "efficiency_of_an_ideal_solar_cell_0.5_μm_thick_by_direct_absorption_percent": 28.1}, "ground_state": {"method": "r²SCAN+rVV10", "program": "dft", "energy_above_hull_meV_per_atom": 93, "magnetic_order": "none"}, "notes_on_the_results": {"notes": ["Every transition is moved up by 0.43 eV, which makes the least direct gap 1.71 eV, as in HSE06. The band gap in HSE06 is 1.69 eV, and without phonons nothing is absorbed between the two.", "The transition across r²SCAN+rVV10's least direct gap, at a point near k = (0.3, 0, 0), is weak: its Kane energy 2|p|²/m is 0.96 eV, as a mean over polarisations (1.0 across c and 0.85 along c). The first transition at that point whose mean Kane energy is 1 eV or more lies 2.08 eV higher.", "Up to 9 eV, the mean ε₂, smoothed by 0.1 eV, has peaks of 11 at 2.2 eV, 11 at 3.0 eV and 7.8 at 5.6 eV.", "Light of 589 nm lies above the direct gap, so the index there is the real part of a complex one, which we haven't tested and which can change fast with the wavelength. The mean index doesn't rise from 656 nm to 486, where it is 4.23 and 3.14, so it has no Abbe number.", "Sunlight (AM1.5G) offers 22.8 mA/cm² above the band gap of 1.69 eV, of which a film 500 nm thick on a mirror, with no reflection at its front, absorbs 22.0. With only the radiative loss of a perfect absorber with that gap, a film's efficiency would be 28.1%.", "Spin–orbit coupling, which is left out, narrows the least direct gap by 0.05 eV, and may move the onsets by as much."]}, "run_times": {"this_property": ["HSE06 single point with band energies (9 atoms, 4×4×4 k-mesh, bands at 4 k-points): 31 s on 16 vCPUs (AMD EPYC).", "r²SCAN+rVV10 single point with independent-particle optics (9 atoms, 81 k-points, 129 bands, k·p interpolation between the k-points): 53 s on 4 vCPUs (AMD EPYC).", "r²SCAN+rVV10 single point with independent-particle optics (9 atoms, 81 k-points, 1 k-point for the optics, 30 empty bands): 21 s on 4 vCPUs (AMD EPYC).", "Together these used 13 vCPU-minutes."]}}